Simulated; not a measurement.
{"formula": "Y2Bi", "space_group": "I4/mmm", "property": "Bader charges", "method": {"name": "r²SCAN+rVV10, with Bader's analysis of the density", "program": "our DFT code", "known_error": "In our tests on over 100 crystals, our DFT code's and VASP's mean charges of an element differed by 0.01 e in the median, and by about 0.3 e at most, in perchlorates, where our DFT code's match a calculation with all the electrons."}, "notes": ["Sites are numbered by element in the order of the structure's list, and are given only where an element's atoms differ by 0.05 e or more.", "A Bader charge is not an oxidation state: in a salt it's usually smaller, and in an alloy it also counts how the atoms share the space.", "Our own script averages the atoms' charges, and gives any maximum of the density on a bond between two like atoms of a non-metal or metalloid to those atoms.", "Electrons between the atoms, as in an electride, count as an atom's unless the density has a maximum there.", "The values leave out spin–orbit coupling.", "The remaining notes are on the crystal's structure and ground state.", "r²SCAN+rVV10 can give a metal moments that are too large, or that the real one lacks, and can choose the wrong order."], "caution": "The crystal's structure or ground state is in some doubt; see the notes after the results.", "values": {"mean_charges_e": {"Y": 1.07, "Bi": -2.13}, "charges_of_unlike_sites_e": {"Y1": 0.77, "Y2": 1.36}, "mean_basin_volumes_Å3": {"Y": 21.6, "Bi": 44.9}}, "structure": {"cell": {"a": 4.519, "c": 17.237}, "sites": [["Y", "4c", 0, 0.5, 0], ["Y", "4e", 0, 0, 0.1778], ["Bi", "4e", 0, 0, 0.3617]], "relaxed_in": "r²SCAN+rVV10", "starting_structure": "a calculated one, made by putting other elements into a structure from the Materials Project or the Crystallography Open Database and relaxing it with the learned potential PET-OMat"}, "ground_state": {"method": "r²SCAN+rVV10", "program": "our DFT code", "energy_above_hull_meV_per_atom": 28, "magnetic_order": "ferromagnetic"}, "notes_on_the_results": {"notes": ["The remaining notes are on the crystal's structure and ground state.", "Another structure of this formula, one from OQMD in space group P4/nmm, lies 27 meV per atom below the crystal."]}, "run_times": {"this_property": ["Our DFT code, r²SCAN+rVV10 single point with Bader charges (6 atoms, 512 k-points, spin-polarised): 71 s on 4 vCPUs (AMD EPYC)."]}}